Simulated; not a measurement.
{"material": "amorphous Ga₀.₅Si₀.₅O₁.₂₇N₀.₃₂ on 4H-SiC", "family": "amorphous insulators on GaN and silicon carbide", "design": {"channel": "4H-SiC", "host": "Si", "guest": "Ga", "share": 0.5, "nitrogen": 0.2}, "what": "one periodic stack of amorphous Ga₀.₅Si₀.₅O₁.₂₇N₀.₃₂ and 4H-SiC(0001), with two interfaces", "formula": "Ga22C120H24N16O65Si142", "method": "Quenched from the melt with the learned potential PET-MAD, and partly relaxed in r²SCAN with the channel's inner planes held. The barriers use this stack's line-up, HSE06 edges for the channel, and dielectric-dependent PBE0 edges for the vibrating glass. The channel is two mirrored halves, whose backs are capped with hydrogen and face each other across a gap.", "check_against_measurements": {"summary": "Barriers for holes were compared with 18 photoemission values from three groups, mostly of simple oxides on GaN. A change of insulator within one group's values was 0.63 eV off, against 1.03 eV for predicting no change, but among the metal oxides alone it was hardly better than predicting no change. Barriers for electrons failed the same check (1.6 eV off, no better than no change), and oxynitrides, the interface's own dipole and the other properties are unchecked.", "properties": {"barrier for holes": {"bar": "missed, with an error in a change of 0.63 eV, where 0.5 was allowed and predicting no change gives 1.03", "least_change_taken_as_resolved": "0.65 eV"}}, "failed": {"barrier for electrons": "an error in a change of 1.63 eV, against a bar of 0.50 and 1.60 for predicting no change"}}, "known_limit": "Against 12 measured cases on GaN and SiC, ten of this method's conduction edges were within about 0.8 eV, as often high as low. MgO's was about 3 eV too low, and that of an oxide of Al and Ti 1.5 eV too high. So a change in the barrier for electrons between insulators was no better than predicting none.", "caveats": ["By our own rule, a cell is partly crystallised if its cations' strongest Bragg peak is over half a perfect crystal's. Glassy ones have 0.15 to 0.4 of it, and some lie between.", "The hybrid's gaps of these glasses can miss those of real films by about 2 eV either way. Silica's is 9.9 eV against a measured 8.9 (Afanas'ev and Stesmans, 2000), and MgO's barriers on GaN are 2.3 eV for holes and 0.1 for electrons, against a measured 1.2 and 2.8 (Supardan and colleagues, 2019)."], "against_photoemission": "This very pair wasn't compared. In the check's SiO₂ on 4H-SiC, the insulator's conduction edge over the channel's valence edge is 0.13 eV above one group's measured value, and the barrier for holes is 0.88 eV above one group's measured value. Nitrogen moves the valence edge, and this design may miss by another amount.", "quench_ps": 13.8, "partly_crystallised": false, "strongest_bragg_peak_of_the_cations": 0.178, "barriers_ev": {"electrons": -0.88, "holes": 3.219}, "r2scan_gap_at_one_k_point_ev": 0.736, "largest_force_left_ev_angstrom": 0.063, "structure_from_learned_potential": {"lattice_angstrom": [[9.228, 5.328, 0.0], [-9.228, 5.328, 0.0], [0.0, 0.0, 47.478]], "sites_fractional": [["Si", 0.9961, 0.5051, 0.5769], ["Si", 0.1681, 0.8354, 0.5773], ["Si", 0.9967, 0.0014, 0.5783], ["Si", 0.1683, 0.3469, 0.5817], ["Si", 0.3323, 0.6696, 0.5755], ["Si", 0.3275, 0.1664, 0.578], ["Si", 0.5026, 0.5018, 0.5782], ["Si", 0.6626, 0.8315, 0.575], ["Si", 0.4973, 0.9971, 0.5765], ["Si", 0.6607, 0.3238, 0.5796], ["Si", 0.8251, 0.666, 0.5796], ["Si", 0.8363, 0.1696, 0.5771], ["C", 0.1654, 0.6689, 0.5629], ["C", 0.3322, 0.0019, 0.5636], ["C", 0.1626, 0.1721, 0.5658], ["C", 0.3361, 0.5028, 0.5649], ["C", 0.4984, 0.8342, 0.5624], ["C", 0.4987, 0.3326, 0.5654], ["C", 0.6646, 0.666, 0.5632], ["C", 0.8316, 0.0003, 0.5639], ["C", 0.666, 0.1643, 0.5642], ["C", 0.8242, 0.4977, 0.5655], ["C", 0.9976, 0.8323, 0.566], ["C", 0.0012, 0.3382, 0.5647], ["Si", 0.1664, 0.6671, 0.5239], ["Si", 0.333, 0.0004, 0.5242], ["Si", 0.1657, 0.1683, 0.5254], ["Si", 0.3336, 0.4997, 0.5248], ["Si", 0.4996, 0.8336, 0.5234], ["Si", 0.5002, 0.3334, 0.525], ["Si", 0.6662, 0.6658, 0.524], ["Si", 0.8335, 0.0004, 0.5242], ["Si", 0.6667, 0.1666, 0.5244], ["Si", 0.8308, 0.4993, 0.5251], ["Si", 0.9994, 0.8329, 0.5251], ["Si", 0.001, 0.3342, 0.5249], ["C", 0.1667, 0.5, 0.511], ["C", 0.3333, 0.8333, 0.511], ["C", 0.1667, 1.0, 0.511], ["C", 0.3333, 0.3333, 0.511], ["C", 0.5, 0.6667, 0.511], ["C", 0.5, 0.1667, 0.511], ["C", 0.6667, 0.5, 0.511], ["C", 0.8333, 0.8333, 0.511], ["C", 0.6667, 1.0, 0.511], ["C", 0.8333, 0.3333, 0.511], ["C", 0.0, 0.6667, 0.511], ["C", 0.0, 0.1667, 0.511], ["Si", 0.1667, 0.5, 0.4711], ["Si", 0.3333, 0.8333, 0.4711], ["Si", 0.1667, 1.0, 0.4711], ["Si", 0.3333, 0.3333, 0.4711], ["Si", 0.5, 0.6667, 0.4711], ["Si", 0.5, 0.1667, 0.4711], ["Si", 0.6667, 0.5, 0.4711], ["Si", 0.8333, 0.8333, 0.4711], ["Si", 0.6667, 1.0, 0.4711], ["Si", 0.8333, 0.3333, 0.4711], ["Si", 0.0, 0.6667, 0.4711], ["Si", 0.0, 0.1667, 0.4711], ["C", 0.1667, 0.6667, 0.4579], ["C", 0.3333, 0.0, 0.4579], ["C", 0.1667, 0.1667, 0.4579], ["C", 0.3333, 0.5, 0.4579], ["C", 0.5, 0.8333, 0.4579], ["C", 0.5, 0.3333, 0.4579], ["C", 0.6667, 0.6667, 0.4579], ["C", 0.8333, 0.0, 0.4579], ["C", 0.6667, 0.1667, 0.4579], ["C", 0.8333, 0.5, 0.4579], ["C", 0.0, 0.8333, 0.4579], ["C", 0.0, 0.3333, 0.4579], ["Si", 0.1667, 0.6667, 0.4181], ["Si", 0.3333, 0.0, 0.4181], ["Si", 0.1667, 0.1667, 0.4181], ["Si", 0.3333, 0.5, 0.4181], ["Si", 0.5, 0.8333, 0.4181], ["Si", 0.5, 0.3333, 0.4181], ["Si", 0.6667, 0.6667, 0.4181], ["Si", 0.8333, 0.0, 0.4181], ["Si", 0.6667, 0.1667, 0.4181], ["Si", 0.8333, 0.5, 0.4181], ["Si", 0.0, 0.8333, 0.4181], ["Si", 0.0, 0.3333, 0.4181], ["C", 1.0, 0.5, 0.405], ["C", 0.1667, 0.8333, 0.405], ["C", 0.0, 0.0, 0.405], ["C", 0.1667, 0.3333, 0.405], ["C", 0.3333, 0.6667, 0.405], ["C", 0.3333, 0.1667, 0.405], ["C", 0.5, 0.5, 0.405], ["C", 0.6667, 0.8333, 0.405], ["C", 0.5, 1.0, 0.405], ["C", 0.6667, 0.3333, 0.405], ["C", 0.8333, 0.6667, 0.405], ["C", 0.8333, 0.1667, 0.405], ["Si", 1.0, 0.5, 0.3651], ["Si", 0.1667, 0.8333, 0.3651], ["Si", 0.0, 0.0, 0.3651], ["Si", 0.1667, 0.3333, 0.3651], ["Si", 0.3333, 0.6667, 0.3651], ["Si", 0.3333, 0.1667, 0.3651], ["Si", 0.5, 0.5, 0.3651], ["Si", 0.6667, 0.8333, 0.3651], ["Si", 0.5, 1.0, 0.3651], ["Si", 0.6667, 0.3333, 0.3651], ["Si", 0.8333, 0.6667, 0.3651], ["Si", 0.8333, 0.1667, 0.3651], ["C", 0.1667, 0.6667, 0.3518], ["C", 0.3333, 0.0, 0.3518], ["C", 0.1667, 0.1667, 0.3518], ["C", 0.3333, 0.5, 0.3518], ["C", 0.5, 0.8333, 0.3518], ["C", 0.5, 0.3333, 0.3518], ["C", 0.6667, 0.6667, 0.3518], ["C", 0.8333, 0.0, 0.3518], ["C", 0.6667, 0.1667, 0.3518], ["C", 0.8333, 0.5, 0.3518], ["C", 0.0, 0.8333, 0.3518], ["C", 0.0, 0.3333, 0.3518], ["H", 0.1667, 0.6667, 0.3293], ["H", 0.3333, 0.0, 0.3293], ["H", 0.1667, 0.1667, 0.3293], ["H", 0.3333, 0.5, 0.3293], ["H", 0.5, 0.8333, 0.3293], ["H", 0.5, 0.3333, 0.3293], ["H", 0.6667, 0.6667, 0.3293], ["H", 0.8333, 0.0, 0.3293], ["H", 0.6667, 0.1667, 0.3293], ["H", 0.8333, 0.5, 0.3293], ["H", 0.0, 0.8333, 0.3293], ["H", 0.0, 0.3333, 0.3293], ["Si", 0.9985, 0.4963, 0.9995], ["Si", 0.166, 0.8322, 0.0008], ["Si", 0.9986, 0.9984, 0.0011], ["Si", 0.1622, 0.3328, 0.9988], ["Si", 0.3328, 0.6664, 0.9997], ["Si", 0.3376, 0.171, 0.0015], ["Si", 0.5051, 0.5026, 0.9981], ["Si", 0.6664, 0.8328, 0.0003], ["Si", 0.4983, 0.0044, 0.0006], ["Si", 0.6711, 0.3404, 0.0002], ["Si", 0.8354, 0.6698, 0.9996], ["Si", 0.8334, 0.1658, 0.0009], ["C", 0.1655, 0.6642, 0.0128], ["C", 0.3321, 0.0005, 0.014], ["C", 0.1674, 0.1683, 0.0122], ["C", 0.3338, 0.499, 0.0113], ["C", 0.4985, 0.8355, 0.0124], ["C", 0.5028, 0.3373, 0.014], ["C", 0.6674, 0.6678, 0.0133], ["C", 0.8324, 0.999, 0.014], ["C", 0.6662, 0.1686, 0.013], ["C", 0.8367, 0.5032, 0.0131], ["C", 0.001, 0.8339, 0.0136], ["C", 0.9996, 0.3329, 0.0141], ["Si", 0.1661, 0.6656, 0.0528], ["Si", 0.3333, 0.0001, 0.0535], ["Si", 0.1668, 0.1674, 0.0528], ["Si", 0.3335, 0.4995, 0.0522], ["Si", 0.4996, 0.8338, 0.0528], ["Si", 0.5008, 0.3347, 0.0531], ["Si", 0.6667, 0.6665, 0.0528], ["Si", 0.833, 0.9996, 0.0533], ["Si", 0.6664, 0.1671, 0.053], ["Si", 0.8339, 0.5004, 0.0529], ["Si", 0.9997, 0.8331, 0.0532], ["Si", 0.0001, 0.3335, 0.0532], ["C", 0.1667, 0.5, 0.0662], ["C", 0.3333, 0.8333, 0.0662], ["C", 0.1667, 1.0, 0.0662], ["C", 0.3333, 0.3333, 0.0662], ["C", 0.5, 0.6667, 0.0662], ["C", 0.5, 0.1667, 0.0662], ["C", 0.6667, 0.5, 0.0662], ["C", 0.8333, 0.8333, 0.0662], ["C", 0.6667, 1.0, 0.0662], ["C", 0.8333, 0.3333, 0.0662], ["C", 0.0, 0.6667, 0.0662], ["C", 0.0, 0.1667, 0.0662], ["Si", 0.1667, 0.5, 0.1061], ["Si", 0.3333, 0.8333, 0.1061], ["Si", 0.1667, 1.0, 0.1061], ["Si", 0.3333, 0.3333, 0.1061], ["Si", 0.5, 0.6667, 0.1061], ["Si", 0.5, 0.1667, 0.1061], ["Si", 0.6667, 0.5, 0.1061], ["Si", 0.8333, 0.8333, 0.1061], ["Si", 0.6667, 1.0, 0.1061], ["Si", 0.8333, 0.3333, 0.1061], ["Si", 0.0, 0.6667, 0.1061], ["Si", 0.0, 0.1667, 0.1061], ["C", 0.1667, 0.6667, 0.1193], ["C", 0.3333, 0.0, 0.1193], ["C", 0.1667, 0.1667, 0.1193], ["C", 0.3333, 0.5, 0.1193], ["C", 0.5, 0.8333, 0.1193], ["C", 0.5, 0.3333, 0.1193], ["C", 0.6667, 0.6667, 0.1193], ["C", 0.8333, 0.0, 0.1193], ["C", 0.6667, 0.1667, 0.1193], ["C", 0.8333, 0.5, 0.1193], ["C", 0.0, 0.8333, 0.1193], ["C", 0.0, 0.3333, 0.1193], ["Si", 0.1667, 0.6667, 0.1591], ["Si", 0.3333, 0.0, 0.1591], ["Si", 0.1667, 0.1667, 0.1591], ["Si", 0.3333, 0.5, 0.1591], ["Si", 0.5, 0.8333, 0.1591], ["Si", 0.5, 0.3333, 0.1591], ["Si", 0.6667, 0.6667, 0.1591], ["Si", 0.8333, 0.0, 0.1591], ["Si", 0.6667, 0.1667, 0.1591], ["Si", 0.8333, 0.5, 0.1591], ["Si", 0.0, 0.8333, 0.1591], ["Si", 0.0, 0.3333, 0.1591], ["C", 1.0, 0.5, 0.1722], ["C", 0.1667, 0.8333, 0.1722], ["C", 0.0, 0.0, 0.1722], ["C", 0.1667, 0.3333, 0.1722], ["C", 0.3333, 0.6667, 0.1722], ["C", 0.3333, 0.1667, 0.1722], ["C", 0.5, 0.5, 0.1722], ["C", 0.6667, 0.8333, 0.1722], ["C", 0.5, 1.0, 0.1722], ["C", 0.6667, 0.3333, 0.1722], ["C", 0.8333, 0.6667, 0.1722], ["C", 0.8333, 0.1667, 0.1722], ["Si", 1.0, 0.5, 0.2121], ["Si", 0.1667, 0.8333, 0.2121], ["Si", 0.0, 0.0, 0.2121], ["Si", 0.1667, 0.3333, 0.2121], ["Si", 0.3333, 0.6667, 0.2121], ["Si", 0.3333, 0.1667, 0.2121], ["Si", 0.5, 0.5, 0.2121], ["Si", 0.6667, 0.8333, 0.2121], ["Si", 0.5, 1.0, 0.2121], ["Si", 0.6667, 0.3333, 0.2121], ["Si", 0.8333, 0.6667, 0.2121], ["Si", 0.8333, 0.1667, 0.2121], ["C", 0.1667, 0.6667, 0.2254], ["C", 0.3333, 0.0, 0.2254], ["C", 0.1667, 0.1667, 0.2254], ["C", 0.3333, 0.5, 0.2254], ["C", 0.5, 0.8333, 0.2254], ["C", 0.5, 0.3333, 0.2254], ["C", 0.6667, 0.6667, 0.2254], ["C", 0.8333, 0.0, 0.2254], ["C", 0.6667, 0.1667, 0.2254], ["C", 0.8333, 0.5, 0.2254], ["C", 0.0, 0.8333, 0.2254], ["C", 0.0, 0.3333, 0.2254], ["H", 0.1667, 0.6667, 0.248], ["H", 0.3333, 0.0, 0.248], ["H", 0.1667, 0.1667, 0.248], ["H", 0.3333, 0.5, 0.248], ["H", 0.5, 0.8333, 0.248], ["H", 0.5, 0.3333, 0.248], ["H", 0.6667, 0.6667, 0.248], ["H", 0.8333, 0.0, 0.248], ["H", 0.6667, 0.1667, 0.248], ["H", 0.8333, 0.5, 0.248], ["H", 0.0, 0.8333, 0.248], ["H", 0.0, 0.3333, 0.248], ["O", 0.1055, 0.3866, 0.8609], ["Si", 0.4943, 0.7307, 0.7245], ["O", 0.6792, 0.097, 0.6522], ["N", 0.865, 0.3166, 0.8162], ["N", 0.2113, 0.5238, 0.9141], ["Ga", 0.2955, 0.9208, 0.9399], ["N", 0.6692, 0.445, 0.8544], ["Ga", 0.6874, 0.5229, 0.946], ["N", 0.0976, 0.9748, 0.661], ["O", 0.8192, 0.128, 0.8594], ["Ga", 0.489, 0.1966, 0.7908], ["O", 0.9233, 0.5177, 0.8815], ["O", 0.9936, 0.4688, 0.9648], ["N", 0.9532, 0.1278, 0.6605], ["Ga", 0.9603, 0.1879, 0.7388], ["Ga", 0.1223, 0.2628, 0.6774], ["Si", 0.8634, 0.1676, 0.8273], ["N", 0.8435, 0.1697, 0.9651], ["O", 0.8023, 0.2018, 0.7532], ["Ga", 0.0613, 0.0018, 0.9332], ["O", 0.1183, 0.9543, 0.842], ["N", 0.8844, 0.0034, 0.7588], ["Si", 0.7447, 0.7404, 0.6837], ["Si", 0.2517, 0.4797, 0.8428], ["O", 0.3377, 0.3094, 0.9144], ["N", 0.1826, 0.3898, 0.6172], ["Ga", 0.8409, 0.3533, 0.7776], ["Si", 0.2743, 0.7601, 0.68], ["Ga", 0.4679, 0.3479, 0.8518], ["O", 0.3018, 0.2956, 0.6634], ["Si", 0.3177, 0.8176, 0.6264], ["O", 0.1345, 0.3274, 0.964], ["Si", 0.3387, 0.6644, 0.9317], ["O", 0.6433, 0.2807, 0.6139], ["Ga", 0.5989, 0.878, 0.6421], ["O", 0.5283, 0.8558, 0.8601], ["O", 0.384, 0.469, 0.8616], ["N", 0.4847, 0.9777, 0.6132], ["O", 0.9874, 0.5287, 0.7689], ["O", 0.7958, 0.6701, 0.6135], ["O", 0.4098, 0.8675, 0.6589], ["O", 0.6412, 0.7647, 0.7075], ["O", 0.1768, 0.8154, 0.6957], ["O", 0.8469, 0.1721, 0.6113], ["O", 0.335, 0.6928, 0.6098], ["O", 0.4557, 0.8247, 0.8051], ["Si", 0.6608, 0.666, 0.6335], ["Si", 0.8009, 0.5652, 0.8783], ["Ga", 0.7855, 0.994, 0.9467], ["O", 0.3658, 0.8225, 0.9194], ["Si", 0.9529, 0.9816, 0.646], ["O", 0.2619, 0.4183, 0.8122], ["Si", 0.2928, 0.049, 0.8435], ["O", 0.3246, 0.1652, 0.6114], ["Ga", 0.2115, 0.2321, 0.8057], ["N", 0.5219, 0.8529, 0.7509], ["O", 0.4751, 0.041, 0.7753], ["O", 0.772, 0.0289, 0.804], ["O", 0.5189, 0.5133, 0.6137], ["O", 0.1653, 0.8275, 0.9667], ["O", 0.0113, 0.1553, 0.8191], ["O", 0.1325, 0.0101, 0.7182], ["Ga", 0.3511, 0.4685, 0.6409], ["Si", 0.4034, 0.8149, 0.8372], ["O", 0.3536, 0.7182, 0.705], ["N", 0.7735, 0.8498, 0.6544], ["Si", 0.0546, 0.6945, 0.7788], ["O", 0.9475, 0.2989, 0.9162], ["N", 0.3626, 0.1676, 0.8702], ["O", 0.4889, 0.0311, 0.9645], ["O", 0.9925, 0.5264, 0.6099], ["Ga", 0.8533, 0.1233, 0.8956], ["O", 0.4945, 0.1808, 0.9198], ["Si", 0.4069, 0.8644, 0.7752], ["O", 0.3485, 0.9335, 0.8398], ["Si", 0.0769, 0.8935, 0.6923], ["O", 0.6631, 0.8363, 0.9661], ["N", 0.6644, 0.3432, 0.9638], ["O", 0.3606, 0.1753, 0.9669], ["Si", 0.9725, 0.8043, 0.8322], ["N", 0.3669, 0.2017, 0.8183], ["O", 0.4847, 0.672, 0.9157], ["Ga", 0.0262, 0.945, 0.7489], ["O", 0.9838, 0.9966, 0.6124], ["O", 0.8842, 0.8617, 0.8127], ["O", 0.4568, 0.1384, 0.6578], ["O", 0.2322, 0.7766, 0.7739], ["O", 0.0151, 0.7024, 0.813], ["Si", 0.8581, 0.198, 0.6453], ["O", 0.6674, 0.356, 0.7901], ["Ga", 0.5346, 0.8516, 0.8973], ["Si", 0.9305, 0.0114, 0.7955], ["O", 0.9847, 0.7719, 0.7616], ["O", 0.1832, 0.6736, 0.6519], ["O", 0.7239, 0.5641, 0.9078], ["O", 0.8378, 0.6685, 0.9656], ["O", 0.281, 0.6451, 0.8427], ["O", 0.4086, 0.5646, 0.7357], ["O", 0.5217, 0.5083, 0.9641], ["O", 0.6806, 0.5923, 0.6652], ["Ga", 0.2856, 0.1283, 0.6484], ["O", 0.109, 0.0667, 0.7839], ["O", 0.9826, 0.9908, 0.9668], ["O", 0.5066, 0.6668, 0.6496], ["O", 0.2234, 0.4726, 0.674], ["N", 0.1134, 0.291, 0.7181], ["O", 0.9185, 0.0174, 0.916], ["Ga", 0.3447, 0.4692, 0.901], ["O", 0.3334, 0.6712, 0.9651], ["O", 0.65, 0.8105, 0.6092], ["N", 0.2144, 0.0051, 0.9174], ["O", 0.679, 0.0073, 0.9143], ["O", 0.1926, 0.8425, 0.6119], ["O", 0.8829, 0.7218, 0.8605], ["Ga", 0.0862, 0.4803, 0.636], ["Si", 0.5599, 0.1355, 0.6339], ["Ga", 0.2555, 0.4794, 0.7123], ["O", 0.9006, 0.7856, 0.6992], ["Ga", 0.7532, 0.3868, 0.829], ["O", 0.9252, 0.3584, 0.6572], ["Si", 0.5148, 0.1959, 0.9536], ["Ga", 0.0521, 0.4639, 0.8908], ["Si", 0.3474, 0.1687, 0.905], ["Si", 0.9846, 0.3217, 0.9512], ["Ga", 0.7016, 0.997, 0.764]]}, "structure_after_r2scan": {"lattice_angstrom": [[9.228, 5.328, 0.0], [-9.228, 5.328, 0.0], [0.0, 0.0, 47.478]], "sites_fractional": [["Si", 0.9963, 0.5046, 0.5764], ["Si", 0.1691, 0.8347, 0.5771], ["Si", 0.9976, 0.0004, 0.578], ["Si", 0.1686, 0.3459, 0.5812], ["Si", 0.3334, 0.6695, 0.5749], ["Si", 0.3281, 0.1659, 0.5776], ["Si", 0.5033, 0.5012, 0.5774], ["Si", 0.6633, 0.8309, 0.5749], ["Si", 0.4982, 0.9974, 0.5759], ["Si", 0.6616, 0.3234, 0.579], ["Si", 0.8263, 0.6655, 0.5789], ["Si", 0.8369, 0.1691, 0.5766], ["C", 0.1659, 0.6681, 0.5628], ["C", 0.3326, 0.0018, 0.5634], ["C", 0.163, 0.1711, 0.5657], ["C", 0.3364, 0.5022, 0.5648], ["C", 0.4995, 0.834, 0.5623], ["C", 0.4991, 0.3319, 0.5652], ["C", 0.6654, 0.666, 0.563], ["C", 0.8323, 0.9998, 0.564], ["C", 0.6672, 0.1642, 0.564], ["C", 0.8248, 0.4973, 0.5652], ["C", 0.9987, 0.8321, 0.5659], ["C", 0.0013, 0.3378, 0.5646], ["Si", 0.1664, 0.667, 0.5238], ["Si", 0.333, 0.0003, 0.5241], ["Si", 0.1656, 0.1681, 0.5252], ["Si", 0.3336, 0.4996, 0.5246], ["Si", 0.4999, 0.8336, 0.5233], ["Si", 0.5003, 0.3332, 0.5248], ["Si", 0.6663, 0.6659, 0.5239], ["Si", 0.8335, 0.0002, 0.5242], ["Si", 0.6668, 0.1664, 0.5242], ["Si", 0.8307, 0.4991, 0.5249], ["Si", 0.9998, 0.8327, 0.525], ["Si", 0.0011, 0.3341, 0.5247], ["C", 0.1667, 0.5, 0.511], ["C", 0.3333, 0.8333, 0.511], ["C", 0.1667, 1.0, 0.511], ["C", 0.3333, 0.3333, 0.511], ["C", 0.5, 0.6667, 0.511], ["C", 0.5, 0.1667, 0.511], ["C", 0.6667, 0.5, 0.511], ["C", 0.8333, 0.8333, 0.511], ["C", 0.6667, 1.0, 0.511], ["C", 0.8333, 0.3333, 0.511], ["C", 0.0, 0.6667, 0.511], ["C", 0.0, 0.1667, 0.511], ["Si", 0.1667, 0.5, 0.4711], ["Si", 0.3333, 0.8333, 0.4711], ["Si", 0.1667, 1.0, 0.4711], ["Si", 0.3333, 0.3333, 0.4711], ["Si", 0.5, 0.6667, 0.4711], ["Si", 0.5, 0.1667, 0.4711], ["Si", 0.6667, 0.5, 0.4711], ["Si", 0.8333, 0.8333, 0.4711], ["Si", 0.6667, 1.0, 0.4711], ["Si", 0.8333, 0.3333, 0.4711], ["Si", 0.0, 0.6667, 0.4711], ["Si", 0.0, 0.1667, 0.4711], ["C", 0.1667, 0.6667, 0.4579], ["C", 0.3333, 0.0, 0.4579], ["C", 0.1667, 0.1667, 0.4579], ["C", 0.3333, 0.5, 0.4579], ["C", 0.5, 0.8333, 0.4579], ["C", 0.5, 0.3333, 0.4579], ["C", 0.6667, 0.6667, 0.4579], ["C", 0.8333, 0.0, 0.4579], ["C", 0.6667, 0.1667, 0.4579], ["C", 0.8333, 0.5, 0.4579], ["C", 0.0, 0.8333, 0.4579], ["C", 0.0, 0.3333, 0.4579], ["Si", 0.1667, 0.6667, 0.4181], ["Si", 0.3333, 0.0, 0.4181], ["Si", 0.1667, 0.1667, 0.4181], ["Si", 0.3333, 0.5, 0.4181], ["Si", 0.5, 0.8333, 0.4181], ["Si", 0.5, 0.3333, 0.4181], ["Si", 0.6667, 0.6667, 0.4181], ["Si", 0.8333, 0.0, 0.4181], ["Si", 0.6667, 0.1667, 0.4181], ["Si", 0.8333, 0.5, 0.4181], ["Si", 0.0, 0.8333, 0.4181], ["Si", 0.0, 0.3333, 0.4181], ["C", 1.0, 0.5, 0.405], ["C", 0.1667, 0.8333, 0.405], ["C", 0.0, 0.0, 0.405], ["C", 0.1667, 0.3333, 0.405], ["C", 0.3333, 0.6667, 0.405], ["C", 0.3333, 0.1667, 0.405], ["C", 0.5, 0.5, 0.405], ["C", 0.6667, 0.8333, 0.405], ["C", 0.5, 1.0, 0.405], ["C", 0.6667, 0.3333, 0.405], ["C", 0.8333, 0.6667, 0.405], ["C", 0.8333, 0.1667, 0.405], ["Si", 1.0, 0.5, 0.3651], ["Si", 0.1667, 0.8333, 0.3651], ["Si", 0.0, 0.0, 0.3651], ["Si", 0.1667, 0.3333, 0.3651], ["Si", 0.3333, 0.6667, 0.3651], ["Si", 0.3333, 0.1667, 0.3651], ["Si", 0.5, 0.5, 0.3651], ["Si", 0.6667, 0.8333, 0.3651], ["Si", 0.5, 1.0, 0.3651], ["Si", 0.6667, 0.3333, 0.3651], ["Si", 0.8333, 0.6667, 0.3651], ["Si", 0.8333, 0.1667, 0.3651], ["C", 0.1667, 0.6667, 0.3518], ["C", 0.3333, 0.0, 0.3518], ["C", 0.1667, 0.1667, 0.3518], ["C", 0.3333, 0.5, 0.3518], ["C", 0.5, 0.8333, 0.3518], ["C", 0.5, 0.3333, 0.3518], ["C", 0.6667, 0.6667, 0.3518], ["C", 0.8333, 0.0, 0.3518], ["C", 0.6667, 0.1667, 0.3518], ["C", 0.8333, 0.5, 0.3518], ["C", 0.0, 0.8333, 0.3518], ["C", 0.0, 0.3333, 0.3518], ["H", 0.1667, 0.6667, 0.3293], ["H", 0.3333, 0.0, 0.3293], ["H", 0.1667, 0.1667, 0.3293], ["H", 0.3333, 0.5, 0.3293], ["H", 0.5, 0.8333, 0.3293], ["H", 0.5, 0.3333, 0.3293], ["H", 0.6667, 0.6667, 0.3293], ["H", 0.8333, 0.0, 0.3293], ["H", 0.6667, 0.1667, 0.3293], ["H", 0.8333, 0.5, 0.3293], ["H", 0.0, 0.8333, 0.3293], ["H", 0.0, 0.3333, 0.3293], ["Si", 0.9994, 0.4948, 0.9992], ["Si", 0.1662, 0.831, 0.0006], ["Si", 0.9991, 0.9967, 0.0013], ["Si", 0.1641, 0.3317, 0.9989], ["Si", 0.3335, 0.6648, 0.9995], ["Si", 0.3383, 0.1692, 0.0013], ["Si", 0.5058, 0.5009, 0.9978], ["Si", 0.6666, 0.831, 0.0001], ["Si", 0.4989, 0.0021, 0.0009], ["Si", 0.6713, 0.3382, 0.0002], ["Si", 0.8359, 0.6684, 0.9993], ["Si", 0.8341, 0.1644, 0.0008], ["C", 0.1663, 0.6632, 0.0123], ["C", 0.3325, 0.9989, 0.0138], ["C", 0.1682, 0.1668, 0.0121], ["C", 0.3348, 0.4981, 0.0112], ["C", 0.4988, 0.8335, 0.0122], ["C", 0.5029, 0.3357, 0.0138], ["C", 0.668, 0.6664, 0.0131], ["C", 0.8328, 0.9977, 0.0139], ["C", 0.667, 0.167, 0.0129], ["C", 0.8375, 0.5019, 0.0128], ["C", 0.0013, 0.8323, 0.0135], ["C", 0.0004, 0.332, 0.0139], ["Si", 0.1661, 0.6654, 0.0527], ["Si", 0.3331, 0.9997, 0.0534], ["Si", 0.167, 0.1671, 0.0528], ["Si", 0.3337, 0.4993, 0.0522], ["Si", 0.4996, 0.8334, 0.0528], ["Si", 0.5008, 0.3344, 0.0531], ["Si", 0.6668, 0.6663, 0.0527], ["Si", 0.833, 0.9993, 0.0533], ["Si", 0.6665, 0.1668, 0.053], ["Si", 0.8341, 0.5003, 0.0528], ["Si", 0.9997, 0.8326, 0.0532], ["Si", 0.0002, 0.3333, 0.0532], ["C", 0.1667, 0.5, 0.0662], ["C", 0.3333, 0.8333, 0.0662], ["C", 0.1667, 1.0, 0.0662], ["C", 0.3333, 0.3333, 0.0662], ["C", 0.5, 0.6667, 0.0662], ["C", 0.5, 0.1667, 0.0662], ["C", 0.6667, 0.5, 0.0662], ["C", 0.8333, 0.8333, 0.0662], ["C", 0.6667, 1.0, 0.0662], ["C", 0.8333, 0.3333, 0.0662], ["C", 0.0, 0.6667, 0.0662], ["C", 0.0, 0.1667, 0.0662], ["Si", 0.1667, 0.5, 0.1061], ["Si", 0.3333, 0.8333, 0.1061], ["Si", 0.1667, 1.0, 0.1061], ["Si", 0.3333, 0.3333, 0.1061], ["Si", 0.5, 0.6667, 0.1061], ["Si", 0.5, 0.1667, 0.1061], ["Si", 0.6667, 0.5, 0.1061], ["Si", 0.8333, 0.8333, 0.1061], ["Si", 0.6667, 1.0, 0.1061], ["Si", 0.8333, 0.3333, 0.1061], ["Si", 0.0, 0.6667, 0.1061], ["Si", 0.0, 0.1667, 0.1061], ["C", 0.1667, 0.6667, 0.1193], ["C", 0.3333, 0.0, 0.1193], ["C", 0.1667, 0.1667, 0.1193], ["C", 0.3333, 0.5, 0.1193], ["C", 0.5, 0.8333, 0.1193], ["C", 0.5, 0.3333, 0.1193], ["C", 0.6667, 0.6667, 0.1193], ["C", 0.8333, 0.0, 0.1193], ["C", 0.6667, 0.1667, 0.1193], ["C", 0.8333, 0.5, 0.1193], ["C", 0.0, 0.8333, 0.1193], ["C", 0.0, 0.3333, 0.1193], ["Si", 0.1667, 0.6667, 0.1591], ["Si", 0.3333, 0.0, 0.1591], ["Si", 0.1667, 0.1667, 0.1591], ["Si", 0.3333, 0.5, 0.1591], ["Si", 0.5, 0.8333, 0.1591], ["Si", 0.5, 0.3333, 0.1591], ["Si", 0.6667, 0.6667, 0.1591], ["Si", 0.8333, 0.0, 0.1591], ["Si", 0.6667, 0.1667, 0.1591], ["Si", 0.8333, 0.5, 0.1591], ["Si", 0.0, 0.8333, 0.1591], ["Si", 0.0, 0.3333, 0.1591], ["C", 1.0, 0.5, 0.1722], ["C", 0.1667, 0.8333, 0.1722], ["C", 0.0, 0.0, 0.1722], ["C", 0.1667, 0.3333, 0.1722], ["C", 0.3333, 0.6667, 0.1722], ["C", 0.3333, 0.1667, 0.1722], ["C", 0.5, 0.5, 0.1722], ["C", 0.6667, 0.8333, 0.1722], ["C", 0.5, 1.0, 0.1722], ["C", 0.6667, 0.3333, 0.1722], ["C", 0.8333, 0.6667, 0.1722], ["C", 0.8333, 0.1667, 0.1722], ["Si", 1.0, 0.5, 0.2121], ["Si", 0.1667, 0.8333, 0.2121], ["Si", 0.0, 0.0, 0.2121], ["Si", 0.1667, 0.3333, 0.2121], ["Si", 0.3333, 0.6667, 0.2121], ["Si", 0.3333, 0.1667, 0.2121], ["Si", 0.5, 0.5, 0.2121], ["Si", 0.6667, 0.8333, 0.2121], ["Si", 0.5, 1.0, 0.2121], ["Si", 0.6667, 0.3333, 0.2121], ["Si", 0.8333, 0.6667, 0.2121], ["Si", 0.8333, 0.1667, 0.2121], ["C", 0.1667, 0.6667, 0.2254], ["C", 0.3333, 0.0, 0.2254], ["C", 0.1667, 0.1667, 0.2254], ["C", 0.3333, 0.5, 0.2254], ["C", 0.5, 0.8333, 0.2254], ["C", 0.5, 0.3333, 0.2254], ["C", 0.6667, 0.6667, 0.2254], ["C", 0.8333, 0.0, 0.2254], ["C", 0.6667, 0.1667, 0.2254], ["C", 0.8333, 0.5, 0.2254], ["C", 0.0, 0.8333, 0.2254], ["C", 0.0, 0.3333, 0.2254], ["H", 0.1667, 0.6667, 0.248], ["H", 0.3333, 0.0, 0.248], ["H", 0.1667, 0.1667, 0.248], ["H", 0.3333, 0.5, 0.248], ["H", 0.5, 0.8333, 0.248], ["H", 0.5, 0.3333, 0.248], ["H", 0.6667, 0.6667, 0.248], ["H", 0.8333, 0.0, 0.248], ["H", 0.6667, 0.1667, 0.248], ["H", 0.8333, 0.5, 0.248], ["H", 0.0, 0.8333, 0.248], ["H", 0.0, 0.3333, 0.248], ["O", 0.1159, 0.379, 0.8602], ["Si", 0.4996, 0.7236, 0.7234], ["O", 0.6812, 0.0951, 0.6518], ["N", 0.8682, 0.2894, 0.8164], ["N", 0.2234, 0.5231, 0.9125], ["Ga", 0.3037, 0.9149, 0.9404], ["N", 0.6754, 0.4286, 0.8535], ["Ga", 0.6895, 0.5172, 0.9463], ["N", 0.1023, 0.9758, 0.6609], ["O", 0.8317, 0.1061, 0.86], ["Ga", 0.4926, 0.1765, 0.7907], ["O", 0.9222, 0.4903, 0.8796], ["O", 0.9961, 0.466, 0.9642], ["N", 0.9546, 0.1261, 0.6597], ["Ga", 0.9724, 0.1625, 0.7394], ["Ga", 0.1241, 0.2617, 0.676], ["Si", 0.8736, 0.1449, 0.8279], ["N", 0.8468, 0.1671, 0.9648], ["O", 0.8127, 0.1748, 0.7543], ["Ga", 0.0641, 0.9832, 0.9345], ["O", 0.128, 0.9357, 0.8419], ["N", 0.8948, 0.9779, 0.7592], ["Si", 0.7509, 0.7359, 0.6829], ["Si", 0.2632, 0.4685, 0.8422], ["O", 0.336, 0.2984, 0.9135], ["N", 0.183, 0.3901, 0.6171], ["Ga", 0.8455, 0.3259, 0.7779], ["Si", 0.2812, 0.7561, 0.6796], ["Ga", 0.4747, 0.3334, 0.852], ["O", 0.3051, 0.297, 0.6627], ["Si", 0.3228, 0.8183, 0.6258], ["O", 0.1393, 0.3266, 0.964], ["Si", 0.3466, 0.6605, 0.9315], ["O", 0.6436, 0.2786, 0.6135], ["Ga", 0.6026, 0.8749, 0.6424], ["O", 0.5393, 0.8427, 0.8609], ["O", 0.394, 0.4587, 0.8614], ["N", 0.4864, 0.9772, 0.6127], ["O", 0.9929, 0.5016, 0.77], ["O", 0.7968, 0.6684, 0.6129], ["O", 0.4152, 0.864, 0.6583], ["O", 0.6489, 0.7594, 0.7072], ["O", 0.183, 0.812, 0.6949], ["O", 0.848, 0.171, 0.6108], ["O", 0.338, 0.6923, 0.6093], ["O", 0.479, 0.8329, 0.8055], ["Si", 0.6623, 0.6625, 0.6327], ["Si", 0.8047, 0.5453, 0.8781], ["Ga", 0.7967, 0.9908, 0.9477], ["O", 0.3757, 0.8195, 0.9192], ["Si", 0.9563, 0.98, 0.6456], ["O", 0.2686, 0.3996, 0.8122], ["Si", 0.3018, 0.0349, 0.8442], ["O", 0.3247, 0.1655, 0.6111], ["Ga", 0.2199, 0.2134, 0.8064], ["N", 0.5312, 0.8398, 0.7514], ["O", 0.4513, 0.0178, 0.7728], ["O", 0.7857, 0.0063, 0.8045], ["O", 0.5206, 0.5119, 0.6132], ["O", 0.1643, 0.8292, 0.9662], ["O", 0.0223, 0.1344, 0.8196], ["O", 0.1381, 0.0009, 0.7186], ["Ga", 0.354, 0.4679, 0.6396], ["Si", 0.4189, 0.8067, 0.8373], ["O", 0.3662, 0.7234, 0.7048], ["N", 0.7772, 0.8468, 0.6541], ["Si", 0.066, 0.6681, 0.7795], ["O", 0.9597, 0.2916, 0.9163], ["N", 0.3661, 0.1547, 0.8705], ["O", 0.4902, 0.0271, 0.9645], ["O", 0.9908, 0.5247, 0.6096], ["Ga", 0.8651, 0.1141, 0.8965], ["O", 0.4965, 0.1742, 0.9199], ["Si", 0.4143, 0.8497, 0.7752], ["O", 0.3608, 0.9224, 0.8408], ["Si", 0.0832, 0.8898, 0.6916], ["O", 0.6637, 0.8345, 0.9659], ["N", 0.6662, 0.3392, 0.9636], ["O", 0.3627, 0.1723, 0.9666], ["Si", 0.9843, 0.7837, 0.8323], ["N", 0.3764, 0.1866, 0.8188], ["O", 0.4939, 0.6667, 0.9162], ["Ga", 0.0371, 0.9207, 0.7492], ["O", 0.9858, 0.9941, 0.6122], ["O", 0.8964, 0.8385, 0.8123], ["O", 0.4586, 0.1351, 0.6575], ["O", 0.2419, 0.74, 0.7748], ["O", 0.028, 0.6818, 0.8134], ["Si", 0.8595, 0.1966, 0.6447], ["O", 0.6734, 0.3285, 0.7906], ["Ga", 0.5468, 0.8473, 0.8982], ["Si", 0.9425, 0.9898, 0.7958], ["O", 0.0039, 0.7501, 0.7613], ["O", 0.1874, 0.6704, 0.6517], ["O", 0.7302, 0.5488, 0.9075], ["O", 0.8391, 0.6672, 0.965], ["O", 0.2972, 0.6352, 0.8402], ["O", 0.4148, 0.5569, 0.7342], ["O", 0.5232, 0.505, 0.9636], ["O", 0.6855, 0.5887, 0.6644], ["Ga", 0.2898, 0.1291, 0.648], ["O", 0.1208, 0.05, 0.7839], ["O", 0.9819, 0.9874, 0.9668], ["O", 0.5086, 0.6626, 0.6496], ["O", 0.2217, 0.4702, 0.6756], ["N", 0.1171, 0.2753, 0.7176], ["O", 0.9256, 0.0043, 0.9161], ["Ga", 0.3555, 0.4649, 0.901], ["O", 0.3338, 0.668, 0.9647], ["O", 0.6504, 0.8082, 0.6093], ["N", 0.2172, 0.9926, 0.9173], ["O", 0.6893, 0.0047, 0.9147], ["O", 0.1954, 0.8405, 0.6118], ["O", 0.8929, 0.7017, 0.8604], ["Ga", 0.0858, 0.4806, 0.6352], ["Si", 0.5619, 0.1334, 0.6334], ["Ga", 0.2561, 0.4642, 0.713], ["O", 0.9068, 0.7805, 0.6984], ["Ga", 0.7616, 0.3641, 0.8299], ["O", 0.9259, 0.3567, 0.6566], ["Si", 0.5166, 0.1922, 0.9536], ["Ga", 0.061, 0.4528, 0.8904], ["Si", 0.3474, 0.1575, 0.9053], ["Si", 0.9891, 0.3182, 0.9516], ["Ga", 0.713, 0.9703, 0.7646]]}, "definitions": "The barrier for holes is the channel's valence edge less the insulator's, and that for electrons is the insulator's conduction edge less the channel's. By our own rule, the glass's valence edge passes over one filled level for every 20 anions, which in oxides usually puts it 0.2 to 0.7 eV under the highest, and with nitrogen can put it further. Its conduction edge passes over up to as many empty levels that are spread over fewer than ten atoms.", "run_times": ["r²SCAN and HSE06 on the channel's crystal (8 atoms): 8 s on 16 vCPUs (Intel Xeon).", "melt, quench and vibrations of the glass with PET-MAD, 6 runs (124 atoms): 2,736 to 2,881 s each on 4 vCPUs (AMD EPYC).", "r²SCAN relaxation of the glass in the DFT code, 6 runs (124 atoms): 181 to 473 s each on 16 vCPUs (AMD EPYC, Intel Xeon).", "levels of the glass in the DFT code, once with HSE06 and twice with dielectric-dependent PBE0, 6 runs (124 atoms): 323 to 810 s each on 16 vCPUs (AMD EPYC, Intel Xeon).", "melt and quench of the insulator on the channel with PET-MAD, 10 runs (293 atoms): 698 to 1,502 s each on 16 vCPUs (AMD EPYC, Intel Xeon).", "r²SCAN relaxation of the stack in the DFT code, 10 runs (389 atoms): 133 to 384 s each on 16 vCPUs (AMD EPYC, Intel Xeon)."]}